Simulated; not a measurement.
{"formula": "Cu3AsS4", "space_group": "I-42m", "property": "point defect", "of": {"defect": "As on Cu's site", "site": ["Cu", "2a", 0, 0, 0]}, "method": {"name": "HSE06 supercell at one k-point, with the atoms held where r²SCAN left them after a search in PBEsol, and corrected for its size", "program": "VASP 6.6.1, with our DFT code for the band gap and the permittivities, and pydefect 0.10.1 for the correction", "known_error": "This sort of defect wasn't checked systematically, but donors' levels deeper than 0.1 eV were 0.3 eV from measured ones on average, and anion vacancies' 0.5 eV; those tests had no host whose gap r²SCAN closes."}, "notes": ["VASP then ran HSE06 on one of the defect's structures and on the perfect cell, with the atoms held. Those are the states that were stable in r²SCAN or might become so, and the hybrid hasn't tested any other charge. The valence-band top is the perfect cell's highest level, moved by r²SCAN's step from its k-point to the true top, and the gap of 0.7 eV is HSE06's by our DFT code.", "Only the nearest neighbours are listed, so longer bonds may be left out.", "The remaining notes are on the crystal's structure and ground state.", "r²SCAN puts Cu's and Ag's filled d levels too high, so such a compound's gap is typically 0.6 to 1.1 eV too narrow, and can close."], "caution": "Some of these results are doubtful; see the notes after them.", "values": {"host_band_gap_eV": 0.73, "stable_charges": [0], "further_charges_may_be_stable": true, "transition_levels": []}, "structure": {"cell": {"a": 5.259, "c": 10.481}, "sites": [["Cu", "2a", 0, 0, 0], ["Cu", "4d", 0, 0.5, 0.25], ["As", "2b", 0, 0, 0.5], ["S", "8i", 0.2531, 0.2531, 0.1258]], "relaxed_in": "r²SCAN", "starting_structure": "a calculated one from the Materials Cloud three-dimensional crystals database, as copied in the data set Massive Atomic Diversity"}, "ground_state": {"method": "r²SCAN", "program": "our DFT code", "energy_above_hull_meV_per_atom": 22, "magnetic_order": "none"}, "notes_on_the_results": {"notes": ["Charges from +4 to 0 were calculated, in a supercell of 48 atoms whose images lie 9.8 Å apart. There, at one mean-value k-point, away from Γ, VASP relaxed twelve defect structures with PBEsol, and then, with r²SCAN, the best at each charge that the defect held. A relaxation stops, often at its first step in the second functional, once it is predicted to gain under 4 meV more in the first or 8 meV in the second, and that gain is counted. One that runs out of steps may have up to 50 meV left. The size correction (after Kumagai and Oba) uses a static permittivity of 15.9 to 16.4 by axis, from our DFT code's perturbation theory with r²SCAN. That functional gives this crystal next to no gap, so the permittivity is a rough one, from a coarse k-mesh that avoids the points of high symmetry. Of two sites it is on the one that is lowest at a charge of +4, by 0.34 eV in PBEsol. Its other charges were started only there, and on another site its levels may differ.", "The defect is neutral at every Fermi level, with no level found in the gap. No positive state was found to be stable in the gap. No negative state was found to be stable in the gap.", "Counting from the valence-band top, the study from r²SCAN's energies, in the same gap, has no level in the gap.", "At a charge of 0, it has 4 S at 2.16 to 2.63 Å, where Cu had 4 S at 2.30 Å, and lies 0.5 Å off the site.", "At a charge of 0, HSE06 leaves a force of 0.8 eV/Å, net of any in the perfect cell, on an atom, so that state might gain up to some tenths of an eV by relaxing.", "No run was made at a negative charge, since the search stops where PBEsol shows no level of the defect's own for more electrons, so such a state isn't ruled out.", "In r²SCAN the crystal's bands meet or nearly do, so its step to the valence-band top is rough."]}, "run_times": {"this_property": ["Our DFT code, r²SCAN single point, 2 runs (8 atoms): 7 s (75 k-points) and 11 s (245 k-points) on 4 vCPUs (AMD EPYC).", "Our DFT code, r²SCAN single point with band energies, 3 runs (8 atoms, 147 k-points): from 12 s (bands at 4 k-points) to 22 s (bands at 90 k-points) on 4 vCPUs (AMD EPYC), summing to 47 s.", "Our DFT code, r²SCAN single point with band energies (8 atoms, 147 k-points, bands at 463 k-points): 17 s on 16 vCPUs (AMD EPYC).", "Our DFT code, HSE06 single point with band energies, 2 runs (8 atoms, 5×5×5 k-mesh): 54 s (bands at 3 k-points) and 58 s (bands at 4 k-points) on 16 vCPUs (AMD EPYC).", "Our DFT code, HSE06 single point (8 atoms, 5×5×5 k-mesh): 28 s on 16 vCPUs (AMD EPYC).", "Our DFT code, r²SCAN DFPT permittivity and Born charges with their ground state (8 atoms, 75 k-points): 3.4 min on 4 vCPUs (AMD EPYC).", "Our DFT code, r²SCAN DFPT Γ-point phonons with their ground state (8 atoms, 75 k-points): 24 min on 4 vCPUs (AMD EPYC).", "pydefect, finite-size charge corrections, 8 runs: 2 to 3 s each on 4 vCPUs, summing to 21 s.", "Its runs, timed or not, include those on the perfect crystal, and the semilocal search for the defect's structures."]}}